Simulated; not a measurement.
{"formula": "Au2Sn", "space_group": "Pnma", "property": "electric field gradients and quadrupole couplings", "method": {"name": "r²SCAN", "program": "dft", "known_error": "These runs use's own PAW data, which differ from the ground state's."}, "notes": ["The gradients are for atoms at rest. Vzz is the tensor's principal value of largest size. A coupling is the size of eQVzz/h, for the isotope's tabulated quadrupole moment Q (Stone, IAEA, INDC(NDS)-0833, 2021). A site's number counts its element's sites in the structure's order.", "Spin–orbit coupling is left out, which can move the gradients at and beside Au and Sn. In our tests it moved some heavy elements' by next to nothing, and Bi's in Bi₂Se₃ by over half."], "caution": "Some of these results are doubtful; see the notes after them.", "values": {"sites": {"Au1": {"Vzz_1e21_V_per_m2": -17.1, "asymmetry": 0.12, "Vzz_axis": "towards a neighbouring Au", "isotope": "197Au", "quadrupole_coupling_size_MHz": 227, "highest_NQR_line_MHz": 114}, "Au2": {"Vzz_1e21_V_per_m2": -3.18, "asymmetry": 0.53, "Vzz_axis": "at 17° to its shortest bond (to Sn)", "isotope": "197Au", "quadrupole_coupling_size_MHz": 42.1, "highest_NQR_line_MHz": 22.0}, "Sn": {"Vzz_1e21_V_per_m2": -6.01, "asymmetry": 0.02}}}, "structure": {"cell": {"a": 5.593, "b": 3.806, "c": 11.725}, "sites": [["Au", "4c", 0.0583, 0.25, 0.23], ["Au", "4c", 0.2503, 0.25, 0.8898], ["Sn", "4c", 0.2407, 0.25, 0.5684]], "relaxed_in": "r²SCAN", "starting_structure": "a calculated one from the Alexandria database"}, "ground_state": {"method": "r²SCAN", "program": "dft", "energy_above_hull_meV_per_atom": 19, "magnetic_order": "none"}, "notes_on_the_results": {"notes": ["At Au2, a coarser mesh of k-points changes the gradient by 11%.", "By Löwdin's projections in the DFT code, Au1's d orbitals hold 9.72 electrons, and dxy + dx²−y² − (dxz + dyz)/2 − dz² is 0.00, with z along the axis of Vzz; Au2's d orbitals hold 9.65 electrons, and dxy + dx²−y² − (dxz + dyz)/2 − dz² is +0.02, with z along the axis of Vzz. These counts move charge from anions to cations, so they compare only between sites with like neighbours, and to about 0.03 electron. A positive imbalance makes Vzz more positive, but uneven p orbitals, which aren't counted, often outweigh it.", "The gradient at Au1 and Au2 is less sure than the known error says. Those of linear gold(I) were 11 to 38% too small, and those of square-planar gold(III) up to 1.9 mm/s off, most of all where the measured one is near zero.", "At Sn, a coarser mesh of k-points may change the gradient by up to a quarter, or by 0.04 × 10²¹ V/m² where it is small."]}, "run_times": {"this_property": ["r²SCAN single point with electric field gradients (12 atoms, 792 k-points): 3.2 min on 4 vCPUs (Intel Xeon).", "r²SCAN single point with electric field gradients on a coarser k-mesh as a check (12 atoms, 360 k-points): 47 s on 4 vCPUs (Intel Xeon).", "r²SCAN single point (12 atoms, 324 k-points): 3.0 min on 4 vCPUs (Intel Xeon).", "Together these used 28 vCPU-minutes."]}}